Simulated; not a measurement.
{"formula": "RbKSiS3", "space_group": "C2/m", "property": "effective masses", "method": {"name": "r²SCAN+rVV10 without spin–orbit coupling or phonons, as the bare bands' conductivity masses, averaged over each edge's carriers at 300 K", "program": "The DFT code and BoltzTraP2 26.3.1", "known_error": "We have no test on bands as narrow as its holes', whose masses depend strongly on the functional, and whose real carriers often hop as small polarons, while in our tests the electrons' masses of 12 semiconductors were 8% off HSE06's."}, "notes": ["A carrier's mass is the harmonic mean over directions.", "The distance to the next band is the least at one k-point, among the states within 0.1 eV of the edge.", "Coordinates of k are in the reciprocal axes of the conventional cell.", "The remaining notes are on the crystal's structure and ground state.", "The gap in r²SCAN+rVV10 is typically 20 to 30% too narrow, by our tests."], "structure": {"cell": {"a": 13.036, "b": 6.716, "c": 9.427, "beta": 126.4}, "sites": [["Rb", "4i", 0.1968, 0, 0.8144], ["K", "4i", 0.4187, 0, 0.6372], ["Si", "4i", 0.1199, 0, 0.1841], ["S", "4g", 0, 0.241, 0], ["S", "4i", 0.117, 0, 0.4011], ["S", "4i", 0.2977, 0, 0.2332]], "relaxed_in": "r²SCAN+rVV10", "starting_structure": "a calculated one from the Open Quantum Materials Database"}, "values": {"electron_mass_mₑ": 0.92, "electron_masses_by_direction_mₑ": {"at 19° from [101]": 0.65, "along b": 0.7, "at 3° from [10−1]": 3.1}, "electron_density_of_states_mass_mₑ": 1.1, "effective_density_of_conduction_states_at_300_K_per_cm3": 3e+19, "conduction_bottom_at": "zone-boundary point k = (1, 0, −0.5)", "distance_to_the_next_conduction_band_eV": 0.88, "hole_mass_mₑ": 4.4, "hole_masses_by_direction_mₑ": {"at 16° from [101]": 3.9, "along b": 4.0, "at 6° from [10−1]": 6.1}, "hole_density_of_states_mass_mₑ": 4.1, "effective_density_of_valence_states_at_300_K_per_cm3": 2.1e+20, "valence_top_at": "Γ", "distance_to_the_next_valence_band_eV": 0.0}, "ground_state": {"method": "r²SCAN+rVV10", "program": "dft", "energy_above_hull_meV_per_atom": 0, "magnetic_order": "none"}, "notes_on_the_results": {"notes": ["The remaining notes are on the crystal's structure and ground state.", "The crystal's relaxation began in space group P-1 with 12 atoms in the primitive cell, and ended within 0.03 Å of the higher symmetry of space group C2/m."]}, "run_times": {"this_property": ["r²SCAN+rVV10 single point with band energies, 5 runs (12 atoms, 40 k-points): from 5 s (bands at 92 k-points) to 17 s (bands at 320 k-points) on 16 vCPUs, summing to 53 s.", "BoltzTraP2, band interpolation and Boltzmann transport (12 atoms, 5 bands, 617 irreducible k-points): 8 s on 4 vCPUs (Intel Xeon).", "Together these used 15 vCPU-minutes."]}}